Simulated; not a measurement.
{"material": "amorphous Hf₆₀Si₂₉Al₁₁ oxynitride with 38% N", "family": "amorphous high-κ oxides", "design": {"base": "Hf", "second": "Al", "second_percent": 11, "third": "Si", "third_percent": 29, "fourth": null, "fourth_percent": 0, "nitrogen": 38}, "nominal_atomic_percent": {"Al": 4.18, "Hf": 22.78, "N": 23.58, "O": 38.47, "Si": 11.01}, "method": "One cell of this glass, which learned potentials quenched from the melt and DFT then relaxed. One cell's values scatter about the glass's. Springs kept the hot anions from pairing. So fast a quench leaves more disorder than a real glass has, and the composition may really crystallise or unmix. VASP then calculated the cells in r²SCAN+rVV10 at one k-point, without spin. A cell counts as relaxed if no force is over 0.15 eV/Å. A learned potential proposes how the ions follow a strain or a field, and directions in which it slides are pinned. That can leave one cell's modulus a fifth too high. The moduli are Voigt's averages, an upper bound. Neighbours are counted within 1.32 times the cation's usual distance to its three nearest anions, and their means are over the cations. The mean bond length averages each kind of bond's median. The formation energy is from the elements' crystals and molecules, whose runs had their own cutoff and k-meshes, with no correction. The electrons' responses are plain r²SCAN's. The spectrum is of independent electrons on a finer mesh, with the empty bands raised by HSE06's shift. Tauc's line is fitted where α is 30,000 to 200,000 per cm, and no gap is given where it ends well below the cells' lowest transitions. The index is at 633 nm, from ε∞ in a finite field, with that spectrum's dispersion.", "check_against_measurements": {"summary": "Against measurements on dense films and bulk glasses of oxides and oxynitrides, this method's mean error, and its root-mean-square error in a change, were: density 1% low and 5% (45 cases); Young's modulus 18% low and 21% (29 cases); index 1% high and 3% (34 cases); dielectric constant κ 3% low and 37% (76 cases); Tauc gap 13% low and 23% (31 cases, and 1 with no value). Over amorphous materials of all sorts, they were 1% high and 2% for 50 bond lengths, and 1% high and 13% for 53 coordination numbers. No formation energy or thermal conductivity was compared.", "properties": {"density": {"bar": "met", "least_change_taken_as_resolved": "12%"}, "Young's modulus": {"bar": "missed, with an error in a change of 21% (23% among films), against a bar of 11% and 64% for predicting no change", "least_change_taken_as_resolved": "26%"}, "refractive index": {"bar": "missed, with an error in a change of 4.1% among films, against a bar of 3.5% and 19% for predicting no change", "least_change_taken_as_resolved": "7%"}, "dielectric constant κ": {"bar": "missed, with an error in a change of 37% (45% among films), against a bar of 15% and 90% for predicting no change", "least_change_taken_as_resolved": "57%"}, "Tauc gap": {"bar": "missed, with an error in a change of 23%, against a bar of 9% and 39% for predicting no change", "least_change_taken_as_resolved": "26%"}, "mean bond length": {"bar": "missed, with an error in a change of 2.7% among films, against a bar of 2% and 22% for predicting no change", "least_change_taken_as_resolved": "4%"}, "mean coordination number": {"bar": "missed, with an error in a change of 13% (15% among films), against a bar of 10% and 69% for predicting no change", "least_change_taken_as_resolved": "17%"}}}, "atoms_in_the_cell": {"Al": 4, "Hf": 24, "N": 24, "O": 40, "Si": 11}, "density_g_per_cm3": 7.356, "youngs_modulus_gpa": 149.246, "mean_coordination": 5.103, "mean_bond_length_angstrom": 1.997, "formation_energy_ev_per_atom": -2.642, "static_dielectric_constant": 15.367, "refractive_index": 2.144, "tauc_gap_ev": 3.943, "bulk_modulus_gpa": 118.992, "shear_modulus_gpa": 57.804, "electronic_dielectric_constant": 4.408, "hse06_gap_between_levels_at_gamma_ev": 2.953, "failures": [], "structure_from_the_learned_potential": {"cubic_cell_side_angstrom": 10.875, "positions_angstrom": {"Al": [[10.363, 3.065, 2.415], [5.301, 0.59, 3.804], [6.671, 10.131, 0.514], [2.148, 2.973, 0.577]], "Hf": [[8.767, 7.514, 5.794], [0.182, 6.255, 3.917], [10.664, 4.413, 6.493], [8.217, 6.467, 9.35], [2.919, 9.077, 8.479], [8.674, 3.386, 10.766], [7.93, 5.147, 2.237], [3.056, 1.293, 9.215], [10.144, 0.579, 7.154], [7.107, 0.942, 8.642], [5.389, 2.829, 1.083], [4.498, 6.256, 9.982], [5.583, 3.85, 8.563], [0.367, 7.16, 8.536], [7.695, 2.481, 5.122], [8.085, 10.278, 4.885], [8.307, 1.147, 2.077], [9.823, 8.945, 2.057], [0.291, 5.478, 0.598], [2.546, 0.155, 1.352], [5.243, 8.314, 5.541], [10.583, 0.427, 10.438], [4.982, 0.922, 6.565], [4.23, 6.056, 2.843]], "N": [[1.899, 7.664, 9.911], [6.832, 3.932, 6.726], [10.006, 4.985, 2.289], [9.336, 2.698, 6.709], [4.185, 10.859, 2.6], [9.779, 1.893, 0.914], [9.689, 10.485, 3.476], [0.402, 9.675, 0.607], [7.517, 2.963, 9.097], [9.685, 5.784, 5.479], [1.013, 5.334, 7.925], [1.302, 3.304, 2.139], [7.301, 8.567, 4.289], [3.67, 1.947, 0.339], [2.903, 8.956, 1.46], [5.014, 1.935, 8.361], [7.197, 0.851, 6.573], [4.387, 7.96, 3.68], [6.16, 10.369, 9.634], [5.927, 8.942, 1.703], [5.3, 2.148, 4.907], [4.656, 3.897, 2.647], [3.474, 8.339, 6.509], [7.508, 3.257, 1.624]], "O": [[1.335, 1.54, 10.752], [2.116, 2.906, 8.387], [9.055, 4.92, 8.103], [9.943, 7.877, 3.974], [5.271, 4.243, 10.546], [0.637, 7.334, 1.669], [4.918, 4.922, 5.047], [0.247, 0.887, 5.457], [7.105, 0.841, 3.771], [4.681, 8.135, 9.172], [10.136, 6.744, 10.206], [7.275, 8.111, 9.814], [7.385, 4.404, 4.279], [5.246, 10.318, 5.172], [9.293, 7.462, 7.795], [2.261, 5.498, 3.268], [6.507, 0.978, 1.041], [2.086, 4.561, 10.505], [0.622, 4.139, 4.634], [8.303, 7.561, 1.917], [9.201, 2.399, 3.649], [9.032, 0.518, 9.022], [3.385, 0.044, 7.527], [2.925, 3.172, 4.557], [2.898, 10.366, 10.055], [3.704, 5.012, 8.538], [6.253, 5.867, 8.891], [6.346, 6.371, 2.783], [8.471, 10.192, 0.987], [8.036, 5.352, 0.171], [1.294, 0.512, 2.912], [4.058, 6.4, 0.968], [9.337, 9.703, 6.31], [1.353, 9.537, 4.793], [6.392, 8.855, 7.288], [10.454, 4.066, 10.354], [0.637, 0.4, 8.531], [6.78, 6.609, 5.874], [1.122, 8.669, 7.35], [1.403, 6.991, 5.294]], "Si": [[4.319, 9.128, 2.388], [6.89, 7.958, 2.696], [8.241, 3.6, 7.678], [0.463, 10.798, 4.16], [1.907, 8.409, 5.843], [1.578, 8.381, 0.612], [1.873, 3.921, 3.585], [4.496, 3.466, 4.256], [2.145, 4.449, 8.797], [6.178, 8.873, 8.885], [6.508, 5.072, 5.5]]}}, "structure_relaxed_by_dft": {"cubic_cell_side_angstrom": 10.862, "positions_angstrom": {"Al": [[10.371, 3.061, 2.414], [5.297, 0.601, 3.798], [6.668, 10.097, 0.5], [2.168, 2.974, 0.564]], "Hf": [[8.763, 7.523, 5.785], [0.192, 6.252, 3.897], [10.649, 4.405, 6.476], [8.198, 6.45, 9.346], [2.918, 9.047, 8.484], [8.67, 3.373, 10.748], [7.929, 5.137, 2.236], [3.028, 1.272, 9.195], [10.107, 0.577, 7.16], [7.071, 0.951, 8.654], [5.397, 2.816, 1.065], [4.45, 6.221, 9.977], [5.542, 3.861, 8.524], [0.343, 7.153, 8.519], [7.717, 2.495, 5.097], [7.998, 10.273, 4.916], [8.313, 1.125, 2.073], [9.812, 8.924, 2.083], [0.318, 5.476, 0.584], [2.522, 0.16, 1.349], [5.247, 8.279, 5.536], [10.572, 0.43, 10.433], [4.974, 0.892, 6.564], [4.23, 6.053, 2.859]], "N": [[1.897, 7.618, 9.914], [6.821, 3.935, 6.709], [10.009, 4.972, 2.273], [9.317, 2.699, 6.703], [4.178, 10.852, 2.6], [9.789, 1.896, 0.926], [9.645, 10.489, 3.489], [0.411, 9.668, 0.621], [7.484, 2.982, 9.09], [9.671, 5.781, 5.461], [1.004, 5.342, 7.904], [1.32, 3.319, 2.119], [7.311, 8.533, 4.279], [3.678, 1.936, 0.318], [2.895, 8.946, 1.474], [5.013, 1.922, 8.351], [7.209, 0.851, 6.588], [4.382, 7.954, 3.682], [6.115, 10.337, 9.614], [5.928, 8.926, 1.707], [5.282, 2.138, 4.919], [4.658, 3.877, 2.637], [3.476, 8.36, 6.501], [7.503, 3.24, 1.615]], "O": [[1.347, 1.526, 10.755], [2.094, 2.889, 8.364], [9.038, 4.92, 8.087], [9.949, 7.882, 3.975], [5.227, 4.242, 10.521], [0.634, 7.327, 1.671], [4.907, 4.925, 5.026], [0.226, 0.901, 5.474], [7.094, 0.871, 3.752], [4.675, 8.095, 9.156], [10.118, 6.735, 10.196], [7.269, 8.102, 9.82], [7.376, 4.394, 4.262], [5.341, 10.288, 5.151], [9.268, 7.465, 7.79], [2.261, 5.507, 3.262], [6.532, 0.975, 0.979], [2.114, 4.561, 10.467], [0.621, 4.143, 4.625], [8.308, 7.526, 1.913], [9.204, 2.413, 3.65], [9.016, 0.562, 9.038], [3.389, 0.03, 7.526], [2.918, 3.178, 4.558], [2.87, 10.333, 10.05], [3.688, 5.0, 8.479], [6.227, 5.867, 8.889], [6.345, 6.355, 2.799], [8.466, 10.152, 1.001], [8.028, 5.332, 0.172], [1.273, 0.528, 2.921], [4.076, 6.416, 0.989], [9.311, 9.694, 6.299], [1.332, 9.546, 4.796], [6.398, 8.827, 7.273], [10.457, 4.064, 10.337], [0.638, 0.413, 8.531], [6.779, 6.602, 5.859], [1.129, 8.659, 7.356], [1.411, 6.994, 5.28]], "Si": [[4.317, 9.123, 2.385], [6.893, 7.938, 2.691], [8.218, 3.597, 7.671], [0.427, 10.802, 4.166], [1.91, 8.415, 5.834], [1.58, 8.368, 0.622], [1.875, 3.925, 3.575], [4.49, 3.452, 4.248], [2.132, 4.44, 8.755], [6.165, 8.841, 8.874], [6.501, 5.066, 5.487]]}}, "run_times": ["melt and quench on the learned potential PET-MAD-S 1.6 (with VASP's single points, to correct its pressure), 6 runs (97 to 103 atoms): 2,782 to 7,656 s each on 4 vCPUs (AMD EPYC, Intel Xeon).", "r²SCAN+rVV10 relaxation in VASP, 6 runs (97 to 103 atoms): 331 to 734 s each on 16 vCPUs (AMD EPYC, Intel Xeon).", "r²SCAN response to a field in VASP, 4 runs (97 to 103 atoms): 585 to 1,757 s each on 16 vCPUs (AMD EPYC, Intel Xeon).", "r²SCAN+rVV10 force constants in VASP, 4 runs (97 to 103 atoms): 567 to 781 s each on 16 vCPUs (AMD EPYC, Intel Xeon).", "r²SCAN+rVV10 elastic constants in VASP, 5 runs (97 to 103 atoms): 870 to 1,372 s each on 16 vCPUs (AMD EPYC).", "HSE06 levels in VASP, 4 runs (97 to 103 atoms): 148 to 225 s each on 16 vCPUs (AMD EPYC).", "r²SCAN optical spectrum in VASP, 4 runs (97 to 103 atoms): 455 to 790 s each on 16 vCPUs (AMD EPYC, Intel Xeon).", "r²SCAN+rVV10 elastic constants in VASP, with no result: 1,104 s on 16 vCPUs (Intel Xeon)."]}